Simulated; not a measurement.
{"formula": "HfTi5Rh6", "space_group": "Immm", "property": "magnetic moments under pressure", "method": {"name": "r²SCAN, from cells of slightly less and more volume with the shape and atoms relaxed, at 0 K", "program": "dft", "known_error": "In our tests of r²SCAN on three strongly magnetic metals, the net moment's fall with pressure was within 12% of the measured one in two of them, but three times too small in YFe₂, and in 29 crystals whose d ln m/d ln V was 1 or more, another meta-GGA found no magnetic order in half, and typically differed by a factor of two in the rest."}, "notes": ["The values leave out spin–orbit coupling."], "caution": "The crystal's structure or ground state is in some doubt; see the notes after the results.", "structure": {"cell": {"a": 4.224, "b": 6.9, "c": 12.445}, "sites": [["Hf", "2a", 0, 0, 0], ["Ti", "2d", 0.5, 0, 0.5], ["Ti", "4i", 0, 0, 0.3186], ["Ti", "4j", 0.5, 0, 0.1562], ["Rh", "4h", 0, 0.2163, 0.5], ["Rh", "8l", 0, 0.2719, 0.168]], "relaxed_in": "r²SCAN", "starting_structure": "a calculated one from the Alexandria database"}, "values": {"log_moment_slope_with_log_volume": 2.81, "hydrostatic_bulk_modulus_GPa": 198}, "ground_state": {"method": "r²SCAN", "program": "dft", "energy_above_hull_meV_per_atom": 22, "magnetic_order": "antiferromagnetic"}, "notes_on_the_results": {"notes": ["With 2% less and more volume (steps of 0.02 in ln V), and the shape and atoms relaxed, in the same magnetic order, the pressure changes by +4.15 and −3.79 GPa, which is a bulk modulus of 198 GPa. Each 1% of volume changes a by 0.34%, b by 0.28% and c by 0.38%.", "The integral of the spin density's size, which is 0.19 μB per atom, changes by −5.57% when squeezed and by +5.67% when stretched, so d ln m/d ln V is 2.81.", "The remaining notes are on the crystal's structure and ground state.", "Only some starts reach its moments, and DFT often gives such a metal moments that the real one lacks, so this one's may not be real."]}, "run_times": {"this_property": ["r²SCAN relaxation in a fixed cell, 6 runs (24 atoms, 240 k-points, spin-polarised): from 2.7 min to 4.8 min (both of those: 4 steps) on 16 vCPUs (Intel Xeon), summing to 21 min."]}}